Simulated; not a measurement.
{"formula": "CrCoPt2", "space_group": "P4/mmm", "property": "phonon spectrum", "method": {"name": "harmonic phonons by finite displacements in r²SCAN", "program": "The DFT code for the forces and phonopy 4.13 for the interpolation, with our own scripts for the force constants and sums", "known_error": "In our tests on crystals that r²SCAN makes magnetic metals, the highest optical frequency at Γ, without any longitudinal shift, was typically 4% from the measured one and at worst 19% (12 crystals), but it gave a stable ferromagnet (hcp Co) a large imaginary mode in two programs."}, "notes": ["The force constants are from frozen waves at 7 distinct wavevectors, on a superlattice that is at least 10 Å across.", "The electrons are smeared by 0.15 eV, which weakens any anomaly that comes from the Fermi surface.", "The sums over the modes are given whether or not the crystal survives to each temperature, and leave out anharmonicity, thermal expansion, the electrons' part and the spins' part.", "The forces are those of its calculated ferrimagnetic order at 0 K.", "The k-points can move a metal's low modes far: in our tests a denser mesh raised one by half in one metal, and made a large imaginary one real in another.", "An instability that the Fermi surface causes between the calculated wavevectors could be missed, as could a weak one to a uniform strain.", "The Debye temperature is that of a Debye spectrum with the same mean frequency, and can lie far from the usual one, which rests on the sound waves.", "The dispersion's lines are in the reciprocal axes of the conventional cell, and run from Γ up to the wave that doubles the primitive cell. A point with * is interpolated, which is least sure for the lowest branches, and can make a real mode imaginary.", "The values leave out spin–orbit coupling.", "The remaining notes are on the crystal's structure and ground state.", "r²SCAN puts the magnetic metals Cr, Fe and Co too low in energy beside many of their compounds, so one that has been made can seem unstable, most of all where that element is among its competing phases.", "r²SCAN can give a metal moments that are too large, or that the real one lacks, and can choose the wrong order."], "structure": {"cell": {"a": 3.879, "c": 3.706}, "sites": [["Cr", "1a", 0, 0, 0], ["Co", "1c", 0.5, 0.5, 0], ["Pt", "2e", 0, 0.5, 0.5]], "relaxed_in": "r²SCAN", "starting_structure": "a calculated one from the Materials Project"}, "values": {"has_imaginary_modes": false, "highest_frequency_cm-1": 285, "optical_frequencies_at_gamma_cm-1": [111, 151, 151, 177, 177, 206, 225, 225, 251], "frequencies_at_zone_boundary_cm-1": {"A": [81, 81, 93, 107, 130, 140, 154, 154, 219, 219, 228, 264], "Z": [84, 84, 109, 119, 172, 172, 176, 176, 205, 205, 229, 285], "M": [92, 98, 98, 104, 173, 176, 176, 180, 214, 230, 230, 255], "X": [92, 92, 107, 110, 138, 145, 188, 197, 210, 216, 219, 253], "R": [92, 99, 124, 125, 130, 133, 185, 190, 190, 207, 225, 268]}, "dispersion_cm-1": {"(ζ, 0, 0)": {"ζ = 0": [0, 0, 0, 111, 151, 151, 177, 177, 206, 225, 225, 251], "ζ = 1/8*": [30, 30, 48, 110, 149, 152, 178, 179, 207, 224, 225, 251], "ζ = 1/4*": [56, 58, 91, 107, 141, 153, 182, 185, 208, 221, 224, 252], "ζ = 3/8*": [77, 85, 102, 122, 127, 151, 186, 192, 209, 217, 221, 252], "ζ = 1/2": [92, 92, 107, 110, 138, 145, 188, 197, 210, 216, 219, 253]}, "(ζ, ζ, 0)": {"ζ = 0": [0, 0, 0, 111, 151, 151, 177, 177, 206, 225, 225, 251], "ζ = 1/8*": [35, 41, 71, 109, 147, 152, 177, 183, 207, 223, 225, 251], "ζ = 1/4*": [66, 74, 105, 128, 132, 157, 178, 193, 210, 220, 226, 253], "ζ = 3/8*": [88, 92, 100, 111, 162, 168, 177, 190, 213, 225, 228, 254], "ζ = 1/2": [92, 98, 98, 104, 173, 176, 176, 180, 214, 230, 230, 255]}, "(0, 0, ζ)": {"ζ = 0": [0, 0, 0, 111, 151, 151, 177, 177, 206, 225, 225, 251], "ζ = 1/8*": [31, 31, 50, 111, 154, 154, 177, 177, 210, 223, 223, 255], "ζ = 1/4*": [58, 58, 89, 111, 161, 161, 176, 176, 218, 218, 218, 267], "ζ = 3/8*": [77, 77, 110, 112, 170, 170, 174, 174, 210, 210, 226, 280], "ζ = 1/2": [84, 84, 109, 119, 172, 172, 176, 176, 205, 205, 229, 285]}}, "density_of_states": {"bin_width_cm-1": 20, "percent_of_modes": [0, 0, 1, 4, 14, 11, 7, 11, 10, 9, 14, 10, 4, 5, 0]}, "mean_frequency_cm-1": 162, "mean_frequency_by_element_cm-1": {"Cr": 215, "Co": 189, "Pt": 123}, "debye_temperature_of_the_mean_frequency_K": 312, "widest_gap_cm-1": 21, "branch_groups": [{"branches": 11, "range_cm-1": [0, 230], "kinetic_energy_percent": {"Pt": 54, "Co": 27, "Cr": 19}}, {"branches": 1, "range_cm-1": [251, 285], "kinetic_energy_percent": {"Cr": 92}}], "zero_point_energy_meV_per_atom": 30.2, "vibrational_free_energy_meV_per_atom": {"50 K": 30, "100 K": 26, "200 K": 8, "298 K": -22, "600 K": -157, "1000 K": -394}, "vibrational_entropy_J_per_K_mol_atoms": {"50 K": 2.9, "100 K": 10.9, "200 K": 24.4, "298 K": 33.6, "600 K": 50.5, "1000 K": 63.1}, "isochoric_heat_capacity_J_per_K_mol_atoms": {"50 K": 6.9, "100 K": 16.1, "200 K": 22.1, "298 K": 23.6, "600 K": 24.6, "1000 K": 24.8}, "isochoric_specific_heat_at_298_K_J_per_g_K": 0.188, "mean_on_site_force_constant_N_per_m": {"Cr": 148, "Co": 128, "Pt": 194}, "rms_displacement_along_one_axis_at_298_K_Å": {"Cr": 0.067, "Co": 0.068, "Pt": 0.061}, "rms_displacement_along_one_axis_at_0_K_Å": {"Cr": 0.04, "Co": 0.04, "Pt": 0.028}, "rms_displacement_by_axis_at_298_K_Å": {"Cr": {"c": 0.06, "perpendicular to c": 0.07}, "Co": {"c": 0.064, "perpendicular to c": 0.07}, "Pt": {"c": 0.067, "perpendicular to c": 0.057}}}, "ground_state": {"method": "r²SCAN", "program": "dft", "energy_above_hull_meV_per_atom": 46, "magnetic_order": "ferrimagnetic"}, "notes_on_the_results": {"notes": ["The zone's boundary is listed only where a wave doubles the cell. The softest mode there has 84% of its kinetic energy on Pt and 10% on Cr, and moves the atoms mostly along c."]}, "run_times": {"this_property": ["r²SCAN single point (4 atoms, 3,072 k-points, spin-polarised): 32 s on 4 vCPUs (AMD EPYC).", "r²SCAN single point, 19 runs (spin-polarised): from 48 s (4 atoms, 3,072 k-points) to 6.2 min (16 atoms, 768 k-points) on 16 vCPUs (AMD EPYC), summing to 48 min.", "phonopy, phonon spectrum and thermal properties from given force constants (4 atoms): 2 s on 4 vCPUs (AMD EPYC).", "phonopy, phonon density of states from given force constants (4 atoms): 1 s on 4 vCPUs (AMD EPYC).", "phonopy, phonon dispersion from given force constants (4 atoms): 1 s on 4 vCPUs (AMD EPYC).", "Together these used 13 vCPU-hours."]}}